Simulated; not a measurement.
{"formula": "Ba2Ca2Rh", "space_group": "C2/m", "property": "plasma frequency and Fermi velocity", "method": {"name": "r²SCAN+rVV10", "program": "The DFT code and BoltzTraP2 26.3.1", "known_error": "In our tests on 28 metals, its plasma frequencies missed the measured ones by 13% in the median and were mostly too high, most of all in the magnets Fe and FeSn, at 1.7 and 2.6 times the measured."}, "notes": ["BoltzTraP2 interpolated the bands from 1074 irreducible k-points. The sums over the Fermi surface are at 300 K, without spin–orbit coupling. The plasma frequency is Drude's, unscreened. All electrons are taken to have one mean free path λ, which isn't calculated. Correlations that make electrons heavier are left out.", "These are the figures of the magnetic order that is given, and can change much with that order."], "caution": "The crystal's structure or ground state is in some doubt; see the notes after the results.", "structure": {"cell": {"a": 27.108, "b": 4.44, "c": 7.032, "beta": 94.01}, "sites": [["Ba", "4i", 0.0531, 0, 0.2787], ["Ba", "4i", 0.3161, 0, 0.5581], ["Ca", "4i", 0.1887, 0, -0.0684], ["Ca", "4i", 0.4206, 0, 0.2221], ["Rh", "4i", 0.1237, 0, 0.6034]], "relaxed_in": "r²SCAN+rVV10", "starting_structure": "a calculated one from the Alexandria database"}, "values": {"plasma_frequency_eV": 2.01, "rms_fermi_velocity_1e5_m_per_s": 3.14, "resistivity_times_mean_free_path_1e-16_ohm_m2": 40.4, "lowest_plasma_frequency_eV": 1.95, "highest_plasma_frequency_eV": 2.06, "resistivity_times_mean_free_path_along_best_axis_1e-16_ohm_m2": 38.1, "resistivity_times_mean_free_path_along_worst_axis_1e-16_ohm_m2": 42.5, "spin_polarisation_of_current_percent": -4}, "ground_state": {"method": "r²SCAN+rVV10", "program": "dft", "energy_above_hull_meV_per_atom": 44, "magnetic_order": "ferromagnetic", "kind_of_order_is_decided_in_this_method": false}, "notes_on_the_results": {"notes": ["The plasma frequency is 2.06 eV along b, 2.00 at 32° from c and 1.95 at 22° from [101], with a root mean square of 2.01.", "The resistivity times λ is 38.1 × 10⁻¹⁶ Ω m² along b, 41.0 at 24° from c and 42.5 at 14° from [101], with a harmonic mean of 40.4.", "The mean plasma frequency is 1.39 eV for the majority spin and 1.44 eV for the minority spin, which add in squares. In these sums the two spins have 0.35 and 0.31 states per eV and atom, with root-mean-square velocities of 2.98 and 3.31 × 10⁵ m/s. With one relaxation time, the current's spin polarisation is 4%, in favour of the minority spin.", "The remaining notes are on the crystal's structure and ground state.", "The crystal's relaxation moved far from the starting structure.", "The magnetic order is undecided, since no order with opposed spins was tried. DFT often gives a metal weak moments that the real one lacks, so this one's may not be real."]}, "run_times": {"this_property": ["r²SCAN+rVV10 single point with band energies, 8 runs (10 atoms, 288 k-points, spin-polarised): from 79 s (bands at 64 k-points) to 2.8 min (bands at 537 k-points) on 16 vCPUs, summing to 16 min.", "BoltzTraP2, band interpolation and Boltzmann transport, 4 runs (10 atoms): from 2 s (12 bands, 64 irreducible k-points) to 6 s (13 bands, 1,074 irreducible k-points) on 4 vCPUs (AMD EPYC), summing to 14 s.", "Together these used 4.3 vCPU-hours."]}}